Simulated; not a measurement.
{"formula": "ScZrCo", "space_group": "Cmc2_1", "property": "orbital make-up of the electronic states", "method": {"name": "r²SCAN, with Löwdin's projections of the states", "program": "our DFT code", "known_error": "In our tests on 61 crystals, our DFT code and VASP agreed within 0.05 eV on a centre and 1 point on a share nine times in ten, but another choice of orbitals often changes a share by 10 to 60% of itself, and typically moves a centre by 0.1 eV, or by 0.3 for an early metal's d and 0.7 for a metal's p."}, "notes": ["Our DFT code projects the states on free atoms' orbitals, made orthogonal by Löwdin's method, and our own script averages over energy, so counts and shares are approximate.", "A shell's centre is the mean energy of the middle 80% of its filled states, over all its element's atoms, and its marks are the means around their 10% and 90% points. Its count includes its share of the bonds, so a formally empty shell has one too.", "Energies are from the Fermi level, and states are counted down to −12 eV, or −17 for Sc 3d and Zr 4d. A shell may have gaps between its marks, so its centre is a mean and needn't be a level. Weight in a distant band can pull a mark far out, and the centre too.", "Densities of states are of both spins, and are converged to about 5%, except beside narrow peaks and in dips. Those at the Fermi level are averaged over about 0.1 eV, so beside a steep edge they take in its tail.", "The rest of the states lies in shells that aren't named, such as most elements' outer s, or in no orbital, as between the atoms. Most metals' empty p shells aren't projected on, so their neighbours' counts and shares take in part of that weight.", "The d shell of Sc is wide enough to take in part of the neighbours' states, so its weight in the filled states and at the Fermi level can be too high.", "The remaining notes are on the crystal's structure and ground state.", "r²SCAN puts the magnetic metals Cr, Fe and Co too low in energy beside many of their compounds, so one that has been made can seem unstable, most of all where that element is among its competing phases.", "r²SCAN can give a metal moments that are too large, or that the real one lacks, and can choose the wrong order."], "values": {"filled_shells": {"Sc 3d": {"electrons_per_atom": 1.8, "centre_eV": -1.46, "lower_mark_eV": -3.1, "upper_mark_eV": -0.2}, "Zr 4d": {"electrons_per_atom": 3.3, "centre_eV": -1.87, "lower_mark_eV": -3.4, "upper_mark_eV": -0.3}, "Co 3d": {"electrons_per_atom": 7.9, "centre_eV": -2.09, "lower_mark_eV": -3.1, "upper_mark_eV": -1.2}}, "states_at_the_fermi_level_per_eV_per_atom": 0.94, "mean_states_per_eV_per_atom_in_ranges_from_the_fermi_level": {"−1.5 to 0 eV": 1.02, "−0.3 to 0 eV": 1.01, "0 to 0.3 eV": 0.84, "0 to 1.5 eV": 1.01}, "shares_at_the_fermi_level_percent": {"Zr 4d": 36, "Sc 3d": 32, "Co 3d": 15, "the rest": 17}, "states_at_the_fermi_level_per_eV_per_atom_of_its_element": {"Sc 3d": 0.89, "Zr 4d": 1.01, "Co 3d": 0.43}}, "structure": {"cell": {"a": 3.277, "b": 11.329, "c": 6.246}, "sites": [["Sc", "4a", 0, 0.2085, 0], ["Zr", "4a", 0, 0.4785, 0.1811], ["Co", "4a", 0, 0.1149, 0.4033]], "relaxed_in": "r²SCAN", "starting_structure": "a calculated one from the Alexandria database"}, "ground_state": {"method": "r²SCAN", "program": "our DFT code", "energy_above_hull_meV_per_atom": 116, "magnetic_order": "antiferromagnetic"}, "notes_on_the_results": {"notes": ["Within 1.5 eV of the Fermi level the density of states, per eV and atom and averaged over about 0.1 eV, is highest (2.42) at the lower end of that range. Within 1.5 eV of the Fermi level it is lowest (0.51) at −0.50 eV.", "The remaining notes are on the crystal's structure and ground state.", "Another structure of this formula, one from our own calculations in space group Pnma, lies 60 meV per atom below the crystal."]}, "run_times": {"this_property": ["Our DFT code, r²SCAN single point with density of states (6 atoms, 726 k-points, 4,851-point k-mesh for the density of states, spin-polarised): 2.3 min on 16 vCPUs (AMD EPYC)."]}}